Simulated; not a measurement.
{"material": "amorphous SiO₂/largely crystalline HfO₂ with an oxide layer of 75% Ba and 25% Y", "family": "dipole layers between amorphous silica and largely crystalline hafnia", "design": {"dopant": "Ba", "codopant": "Y", "share": 25}, "added_cations_1e14_per_cm2": {"Ba": 5.44, "Y": 1.81}, "method": "Learned potentials made this structure. NEP89 quenched the two films, and PET-MAD relaxed them, and then, with every mass set to 25 u, melted the middle of the stack at 5000 K, held it at 3200 K for 4.5 ps, cooled it to 1400 K in 9 ps and then to 100 K, and relaxed it. r²SCAN at 500 eV (PAW, Γ point, dipole correction) then relaxed it for up to 12 steps, towards 0.12 eV/Å. Atoms tagged 0 stayed where the potentials put them, and those tagged 2 moved as one body. The undoped stacks' and crystalline oxides' values were calculated beforehand in the DFT code, with the same PAW files. A threshold shift is the vacuum step of a blank, which is the same stack with a layer of HfO₂, less this stack's.", "check_against_measurements": "This method missed its check: for six elements, differences between mean shifts were 0.32 V off, where 0.25 was allowed and predicting no change gives 0.44. That supports a large change's direction, and not its size. The other quantities are unchecked. No measured shift was compared for Ba. Measured with Y alone, in other stacks: −0.14 V for 0.1 nm of its oxide, and −0.22 V for 0.7 nm (Zheng et al., IEEE Transactions on Electron Devices, 2022).", "limits": "There is no silicon channel, gate metal or fixed charge, and the layer was put at the interface by hand. The potentials have no explicit long-range electrostatics. PET-MAD's energies favour large dipoles more than r²SCAN's do, so it probably exaggerates differences between layers. The slab's free faces can set its gap. The melt's height is fixed by an assumed volume for each oxide, which the added thickness mostly repeats.", "note": "This is one small glass. Its step scatters from glass to glass by 0.6 to 1.2 V, depending on the layer, so only the mean of many is a prediction. A state's shares are as the DFT code divides it among the atoms, and another division would give other shares.", "zero_of_the_shifts": "The blank only adds HfO₂ to HfO₂, which should shift nothing, yet its vacuum step lies 0.26 ± 0.05 V from that of the stack with no layer, for an unknown cause. So the zero of these shifts is unsure by about that much, and those from the blank were mostly more negative than the measured ones.", "threshold_shift_of_all_cells_V": {"mean": -1.22, "standard_error": 0.086, "cells": 128, "mean_from_the_stack_with_no_layer": -0.955}, "r2SCAN": {"vacuum_step_hafnia_less_silica_eV": -0.942, "slab_gap_eV": 3.876, "highest_filled_state_shares": {"O": 0.93, "Si": 0.0, "Hf": 0.02, "Ba": 0.04, "Y": 0.0}, "lowest_empty_state_shares": {"O": 0.56, "Si": 0.05, "Hf": 0.05, "Ba": 0.34, "Y": 0.01}, "threshold_shift_V": -0.684, "largest_force_left_eV_per_angstrom": 0.159, "dopants": {"Ba": {"effective_coordination_number": 5.51, "oxygen_bond_angstrom": 2.717, "share_of_its_oxygens_on_Si": 0.57, "share_of_its_oxygens_on_Hf": 0.61}, "Y": {"effective_coordination_number": 6.35, "oxygen_bond_angstrom": 2.323, "share_of_its_oxygens_on_Si": 0.07, "share_of_its_oxygens_on_Hf": 0.93}}, "Si_O_Si_bridges": 42, "oxygens_on_one_Si": 12, "O_O_bonds": 0}, "structure_from_the_learned_potentials": {"cell_angstrom": [10.5, 10.5, 30.0], "elements": "O Si O O O O O O O O O O O Si Si Si O O Si Si O O O O Si Si O Si Si O Si O Si O O O O Si O Si Si O O O Si O O O O O Si O O O O O O O Si O Si O Si O O Si Si Si Si O O O O Hf O O O Hf O O O Hf O O Hf O O Hf Hf O O Hf O O O O Hf O O O O Hf Hf O Hf O Hf Hf O Hf O O O Hf O O Hf O O Hf O O O Hf Hf O Hf O O O O Hf Hf O O Hf O O O O O Hf O O Ba Ba Ba Y O Ba O Ba O O O Y Ba O O O O", "tags": "10011000111011110011001000001110011011000111110101101001111000011100110012112122211122112221111112212122222121121222112122112111221221122111222111111111111111111", "positions_angstrom": [[8.737, 9.805, 18.289], [8.002, 7.991, 6.35], [7.133, 3.147, 7.721], [7.791, 6.686, 9.817], [10.317, 2.364, 10.844], [8.863, 3.274, 5.813], [6.727, 7.056, 5.963], [1.797, 2.548, 8.8], [10.216, 7.076, 12.009], [4.576, 5.029, 13.385], [1.018, 5.244, 10.499], [3.029, 1.208, 6.886], [2.59, 8.856, 10.077], [7.266, 9.883, 17.524], [9.534, 2.94, 12.146], [4.274, 5.468, 14.965], [7.755, 9.486, 5.688], [6.931, 1.698, 5.464], [4.815, 4.685, 11.792], [4.39, 10.457, 12.127], [6.109, 5.636, 8.096], [7.339, 0.576, 7.824], [8.085, 2.203, 12.428], [2.779, 5.827, 8.701], [5.842, 5.8, 6.509], [6.678, 1.872, 8.591], [9.803, 2.257, 8.269], [6.895, 0.259, 6.266], [4.194, 8.8, 9.726], [1.086, 5.238, 13.118], [0.157, 5.519, 11.841], [10.271, 7.116, 8.481], [10.006, 3.238, 6.95], [2.955, 0.502, 11.515], [5.707, 0.944, 12.336], [5.298, 10.439, 6.268], [5.79, 5.689, 10.949], [6.643, 2.114, 11.683], [10.113, 4.796, 7.396], [2.876, 5.554, 7.102], [8.895, 7.682, 9.139], [7.032, 1.915, 10.138], [5.776, 3.398, 11.972], [4.986, 9.421, 11.011], [9.84, 8.656, 11.804], [0.8, 9.473, 11.904], [8.03, 8.326, 7.934], [3.543, 4.274, 10.862], [1.516, 6.285, 6.517], [4.237, 9.726, 13.526], [1.799, 10.092, 10.748], [4.183, 9.732, 8.433], [6.352, 8.605, 18.081], [0.881, 2.665, 6.301], [4.234, 6.1, 6.378], [9.276, 8.77, 10.284], [4.571, 7.058, 14.95], [3.124, 6.699, 11.322], [2.624, 5.565, 10.32], [3.01, 3.944, 6.908], [10.464, 6.344, 7.057], [6.355, 4.455, 5.694], [4.367, 0.51, 7.471], [9.349, 4.541, 11.867], [0.877, 0.369, 9.679], [6.204, 6.379, 9.537], [2.219, 2.569, 7.22], [7.271, 3.165, 6.108], [0.422, 1.916, 9.416], [5.128, 7.566, 9.328], [9.401, 7.14, 6.051], [5.075, 1.674, 8.374], [0.734, 0.012, 17.146], [9.212, 10.086, 24.108], [4.327, 9.93, 20.062], [2.17, 1.201, 19.3], [5.712, 8.622, 22.715], [9.205, 6.359, 20.364], [2.212, 0.845, 22.528], [2.213, 3.37, 22.716], [7.463, 0.879, 24.484], [5.823, 8.437, 20.079], [5.632, 3.667, 19.156], [3.574, 4.748, 20.336], [7.462, 7.504, 23.005], [3.961, 6.13, 24.476], [7.624, 2.097, 20.904], [9.15, 3.349, 20.184], [2.213, 10.087, 24.11], [3.964, 8.938, 24.536], [9.21, 0.84, 22.525], [5.74, 5.092, 20.585], [0.203, 10.016, 20.232], [7.429, 9.74, 15.893], [0.442, 7.307, 20.967], [7.018, 10.048, 20.369], [0.244, 8.937, 18.271], [3.963, 0.88, 24.48], [2.213, 8.62, 22.717], [0.82, 4.954, 20.167], [5.713, 6.096, 22.523], [2.127, 3.181, 20.232], [3.962, 2.255, 23.009], [9.212, 3.365, 22.72], [5.713, 4.839, 24.105], [7.459, 3.69, 24.535], [3.961, 7.506, 23.006], [2.255, 1.446, 17.212], [7.461, 8.938, 24.531], [4.051, 4.344, 18.013], [10.242, 4.808, 15.903], [0.464, 3.687, 24.535], [7.722, 4.793, 20.806], [5.713, 10.088, 24.108], [9.214, 8.617, 22.717], [0.46, 6.128, 24.485], [8.87, 0.351, 20.212], [4.068, 7.416, 20.939], [9.216, 6.089, 22.524], [2.323, 10.204, 20.514], [2.207, 6.094, 22.526], [3.963, 3.689, 24.534], [2.049, 3.566, 18.233], [2.308, 6.514, 20.292], [0.462, 7.5, 23.01], [9.197, 1.848, 18.964], [1.0, 3.987, 14.733], [9.534, 7.267, 18.62], [0.463, 8.936, 24.536], [7.462, 6.131, 24.476], [5.133, 4.834, 16.221], [2.212, 4.838, 24.108], [7.461, 2.252, 23.01], [0.953, 7.692, 16.883], [6.466, 0.75, 17.866], [0.463, 2.252, 23.009], [5.712, 3.372, 22.714], [2.762, 6.076, 18.32], [3.825, 2.203, 20.954], [0.367, 2.45, 20.959], [5.715, 0.846, 22.528], [9.213, 4.837, 24.108], [0.46, 0.877, 24.48], [7.509, 7.447, 20.873], [7.437, 6.054, 17.283], [5.372, 1.395, 15.58], [3.618, 8.31, 17.14], [5.637, 1.366, 19.896], [1.447, 2.256, 15.578], [2.373, 7.62, 13.462], [8.923, 9.185, 12.981], [9.951, 0.412, 14.991], [4.074, 2.508, 17.325], [3.448, 0.15, 16.399], [5.675, 6.386, 19.139], [0.615, 5.596, 17.702], [6.519, 8.471, 13.67], [9.166, 4.818, 18.793], [2.069, 8.541, 19.348], [2.72, 5.064, 15.289], [10.357, 2.699, 13.498]]}, "structure_after_r2SCAN": {"cell_angstrom": [10.5, 10.5, 30.0], "elements": "O Si O O O O O O O O O O O Si Si Si O O Si Si O O O O Si Si O Si Si O Si O Si O O O O Si O Si Si O O O Si O O O O O Si O O O O O O O Si O Si O Si O O Si Si Si Si O O O O Hf O O O Hf O O O Hf O O Hf O O Hf Hf O O Hf O O O O Hf O O O O Hf Hf O Hf O Hf Hf O Hf O O O Hf O O Hf O O Hf O O O Hf Hf O Hf O O O O Hf Hf O O Hf O O O O O Hf O O Ba Ba Ba Y O Ba O Ba O O O Y Ba O O O O", "tags": "10011000111011110011001000001110011011000111110101101001111000011100110012112122211122112221111112212122222121121222112122112111221221122111222111111111111111111", "positions_angstrom": [[9.198, 9.3, 17.867], [8.002, 7.991, 6.35], [7.133, 3.147, 7.721], [7.759, 6.728, 9.842], [10.235, 2.468, 10.781], [8.863, 3.274, 5.813], [6.727, 7.056, 5.963], [1.797, 2.548, 8.8], [10.198, 7.08, 12.129], [4.847, 4.548, 13.227], [0.954, 5.338, 10.483], [3.029, 1.208, 6.886], [2.575, 8.895, 10.058], [7.666, 9.311, 17.225], [9.467, 2.968, 12.112], [4.443, 5.16, 14.717], [7.755, 9.486, 5.688], [6.931, 1.698, 5.464], [4.836, 4.578, 11.594], [4.444, 10.419, 12.118], [6.109, 5.636, 8.096], [7.339, 0.576, 7.824], [7.968, 2.342, 12.403], [2.779, 5.827, 8.701], [5.842, 5.8, 6.509], [6.678, 1.872, 8.591], [9.803, 2.257, 8.269], [6.895, 0.259, 6.266], [4.171, 8.803, 9.716], [1.149, 5.149, 13.083], [0.165, 5.536, 11.881], [10.271, 7.116, 8.481], [10.006, 3.238, 6.95], [2.968, 0.452, 11.609], [5.64, 1.054, 12.298], [5.298, 10.439, 6.268], [5.736, 5.808, 10.975], [6.639, 2.073, 11.514], [10.113, 4.796, 7.396], [2.876, 5.554, 7.102], [8.895, 7.682, 9.139], [7.195, 1.612, 10.081], [5.773, 3.345, 11.155], [5.034, 9.454, 10.94], [9.85, 8.656, 11.818], [0.812, 9.442, 11.952], [8.03, 8.326, 7.934], [3.445, 4.334, 10.812], [1.516, 6.285, 6.517], [4.452, 9.579, 13.456], [1.802, 10.089, 10.813], [4.183, 9.732, 8.433], [6.844, 8.016, 17.844], [0.881, 2.665, 6.301], [4.234, 6.1, 6.378], [9.336, 8.738, 10.277], [4.589, 6.759, 14.539], [3.055, 6.78, 11.352], [2.565, 5.661, 10.332], [3.01, 3.944, 6.908], [10.464, 6.344, 7.057], [6.355, 4.455, 5.694], [4.367, 0.51, 7.471], [9.328, 4.589, 11.949], [0.874, 0.416, 9.785], [6.18, 6.409, 9.519], [2.219, 2.569, 7.22], [7.271, 3.165, 6.108], [0.414, 1.938, 9.425], [5.097, 7.574, 9.28], [9.401, 7.14, 6.051], [5.075, 1.674, 8.374], [1.133, -0.452, 16.71], [9.706, 9.497, 23.752], [4.826, 9.354, 19.736], [2.699, 0.666, 18.88], [6.206, 8.034, 22.358], [9.716, 5.81, 20.014], [2.706, 0.257, 22.172], [2.707, 2.782, 22.36], [7.957, 0.291, 24.127], [6.333, 7.84, 19.828], [5.988, 3.036, 18.749], [4.02, 4.192, 20.023], [7.956, 6.915, 22.648], [4.455, 5.542, 24.119], [8.146, 1.527, 20.539], [9.671, 2.829, 19.805], [2.707, 9.499, 23.753], [4.458, 8.349, 24.179], [9.704, 0.251, 22.168], [6.215, 4.418, 20.227], [0.69, 9.516, 19.819], [7.674, 9.144, 15.608], [0.94, 6.764, 20.615], [7.546, 9.463, 20.05], [0.744, 8.456, 17.858], [4.457, 0.291, 24.123], [2.707, 8.032, 22.361], [1.243, 4.386, 19.836], [6.207, 5.508, 22.166], [2.613, 2.621, 19.897], [4.456, 1.666, 22.652], [9.706, 2.777, 22.363], [6.207, 4.251, 23.748], [7.953, 3.101, 24.178], [4.455, 6.918, 22.65], [2.655, 1.004, 16.799], [7.955, 8.349, 24.175], [4.463, 3.847, 17.615], [10.497, 4.352, 15.715], [0.958, 3.098, 24.178], [8.192, 4.194, 20.458], [6.207, 9.5, 23.752], [9.708, 8.028, 22.36], [0.954, 5.539, 24.128], [9.359, -0.168, 19.821], [4.522, 6.874, 20.588], [9.71, 5.501, 22.167], [2.821, 9.691, 20.134], [2.701, 5.506, 22.169], [4.457, 3.101, 24.178], [2.506, 3.032, 17.92], [2.785, 5.964, 19.977], [0.956, 6.912, 22.653], [9.676, 1.357, 18.556], [1.224, 3.617, 14.474], [10.089, 6.764, 18.274], [0.957, 8.348, 24.179], [7.956, 5.542, 24.119], [5.437, 4.754, 15.967], [2.706, 4.25, 23.751], [7.955, 1.664, 22.653], [1.461, 7.216, 16.455], [6.893, 0.186, 17.602], [0.957, 1.663, 22.652], [6.206, 2.783, 22.357], [3.227, 5.566, 18.018], [4.296, 1.605, 20.604], [0.861, 1.849, 20.594], [6.209, 0.257, 22.171], [9.707, 4.249, 23.752], [0.954, 0.289, 24.123], [8.044, 6.887, 20.537], [7.963, 5.59, 16.892], [5.822, 0.763, 15.242], [4.246, 7.804, 16.996], [6.131, 0.75, 19.637], [1.694, 1.839, 15.226], [2.269, 7.601, 13.749], [8.852, 9.225, 12.896], [9.94, 0.298, 15.001], [4.376, 2.244, 16.511], [3.893, -0.365, 16.24], [6.202, 5.795, 18.881], [1.098, 5.129, 17.379], [6.525, 7.972, 13.12], [9.62, 4.328, 18.452], [2.532, 8.036, 18.971], [2.948, 4.64, 15.115], [10.334, 2.537, 13.381]]}, "run_times": ["melt and quench of 2 cells with the learned potential PET-MAD, 64 runs (161 atoms): 1,936 to 6,638 s each on 4 vCPUs (AMD EPYC, Intel Xeon).", "r²SCAN relaxation, 128 runs (161 atoms): 107 to 960 s each on 16 vCPUs (AMD EPYC, Intel Xeon).", "HSE06 single point, 4 runs (161 atoms): 423 to 945 s each on 16 vCPUs (AMD EPYC, Intel Xeon)."]}